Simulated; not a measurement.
{"material": "amorphous SiO₂/largely crystalline HfO₂ with an oxide layer of 75% Tb and 25% Ti", "family": "dipole layers between amorphous silica and largely crystalline hafnia", "design": {"dopant": "Ti", "codopant": "Tb", "share": 75}, "added_cations_1e14_per_cm2": {"Tb": 5.44, "Ti": 1.81}, "method": "Learned potentials made this structure. NEP89 quenched the two films, and PET-MAD relaxed them, and then, with every mass set to 25 u, melted the middle of the stack at 5000 K, held it at 3200 K for 4.5 ps, cooled it to 1400 K in 9 ps and then to 100 K, and relaxed it. r²SCAN in our DFT code at 500 eV (PAW, Γ point, dipole correction) then relaxed it for up to 12 steps, towards 0.12 eV/Å. Atoms tagged 0 stayed where the potentials put them, and those tagged 2 moved as one body. The undoped stacks' and crystalline oxides' values were calculated beforehand in our DFT code, with the same PAW files. A threshold shift is the vacuum step of a blank, which is the same stack with a layer of HfO₂, less this stack's. The learned potential is poor for open 4f shells, so it melted Y in place of Tb, and only the DFT relaxation tells the two apart. There Tb is trivalent, with its 4f electrons held in the core, so their levels are left out of the gap.", "check_against_measurements": "This method missed its check: for six elements, differences between mean shifts were 0.32 V off, where 0.25 was allowed and predicting no change gives 0.44. That supports a large change's direction, and not its size. The other quantities are unchecked. No measured shift was compared for Tb. Measured with Ti alone, in other stacks: about +0.25 V for 1 nm of its oxide (Maeng et al., Applied Physics Letters 96, 082905, 2010).", "limits": "There is no silicon channel, gate metal or fixed charge, and the layer was put at the interface by hand. The potentials have no explicit long-range electrostatics. PET-MAD's energies favour large dipoles more than r²SCAN's do, so it probably exaggerates differences between layers. The slab's free faces can set its gap. The melt's height is fixed by an assumed volume for each oxide, which the added thickness mostly repeats.", "note": "This is one small glass. Its step scatters from glass to glass by 0.6 to 1.2 V, depending on the layer, so only the mean of many is a prediction. A state's shares are as our DFT code divides it among the atoms, and another division would give other shares.", "caution": "Some of these results are doubtful; see the notes after them.", "zero_of_the_shifts": "The blank only adds HfO₂ to HfO₂, which should shift nothing, yet its vacuum step lies 0.26 ± 0.05 V from that of the stack with no layer, for an unknown cause. So the zero of these shifts is unsure by about that much, and those from the blank were mostly more negative than the measured ones. This layer's mean shift is negative from the blank and positive from the stack with no layer, so the calculation doesn't show which way it moves a threshold.", "threshold_shift_of_all_cells_V": {"mean": -0.257, "standard_error": 0.068, "cells": 128, "mean_from_the_stack_with_no_layer": 0.008}, "r2SCAN": {"vacuum_step_hafnia_less_silica_eV": -1.224, "slab_gap_eV": 3.378, "highest_filled_state_shares": {"O": 0.94, "Si": 0.01, "Hf": 0.02, "Tb": 0.01, "Ti": 0.02}, "lowest_empty_state_shares": {"O": 0.21, "Si": 0.0, "Hf": 0.02, "Tb": 0.01, "Ti": 0.75}, "threshold_shift_V": 0.226, "largest_force_left_eV_per_angstrom": 0.105, "dopants": {"Tb": {"effective_coordination_number": 5.12, "oxygen_bond_angstrom": 2.255, "share_of_its_oxygens_on_Si": 0.5, "share_of_its_oxygens_on_Hf": 0.46}, "Ti": {"effective_coordination_number": 4.47, "oxygen_bond_angstrom": 1.877, "share_of_its_oxygens_on_Si": 0.33, "share_of_its_oxygens_on_Hf": 0.44}}, "Si_O_Si_bridges": 40, "oxygens_on_one_Si": 16, "O_O_bonds": 0}, "structure_from_the_learned_potentials": {"cell_angstrom": [10.5, 10.5, 29.0], "elements": "O O Si Si Si Si O Si O O O Si O O O O O O O O Si Si Si Si O O O O O O O Si O O O O O O Si O Si O O O Si Si Si Si O O Si Si Si O O O Si O O O O O O Si Si Si O O O O O O Hf O O O Hf O Hf O O Hf Hf O Hf O O O O Hf O Hf Hf O O O O O O O O O O O O O O O O Hf O O Hf Hf O Hf O O O O Hf Hf Hf O Hf Hf Hf Hf O O O O O O Hf O O O O Hf Hf O O Hf O O Tb Tb O O Ti O Ti O O Tb Tb O O O O Tb Tb O O", "tags": "010000111110011101010010010000100010011011011011111011111011000100110000112111222221222122211122112221212111111212222112121212211211222112112121111111111111111111111", "positions_angstrom": [[1.488, 1.186, 6.854], [3.524, 1.318, 9.954], [5.208, 3.607, 6.198], [2.001, 6.512, 8.419], [0.108, 1.765, 7.549], [2.524, 10.424, 6.628], [7.4, 0.524, 18.36], [6.738, 3.557, 15.869], [7.579, 3.307, 17.267], [2.657, 1.069, 12.571], [5.644, 2.433, 15.449], [10.142, 4.735, 7.849], [2.964, 9.984, 8.147], [9.215, 8.685, 10.621], [4.57, 9.457, 10.082], [5.692, 4.774, 16.326], [0.076, 7.246, 5.055], [9.988, 9.279, 13.343], [6.92, 10.474, 6.067], [6.99, 10.07, 10.761], [5.449, 0.636, 6.401], [6.545, 5.991, 6.34], [3.982, 4.855, 11.544], [3.738, 6.014, 6.063], [5.057, 3.62, 7.815], [6.817, 3.796, 9.699], [7.717, 6.801, 5.584], [5.443, 2.107, 5.721], [2.614, 6.814, 5.231], [1.752, 9.341, 5.697], [2.376, 7.257, 9.77], [5.653, 4.68, 8.878], [9.348, 0.839, 7.039], [1.266, 7.563, 7.423], [6.775, 7.828, 9.938], [9.539, 5.99, 7.028], [3.376, 6.123, 7.648], [5.785, 8.071, 12.269], [8.29, 3.939, 10.358], [9.103, 8.836, 6.17], [5.843, 8.852, 10.866], [0.063, 1.512, 9.092], [10.342, 3.314, 7.068], [0.111, 0.197, 11.299], [1.865, 1.49, 13.976], [9.23, 7.217, 5.984], [2.837, 1.996, 11.263], [9.765, 6.012, 15.023], [4.693, 5.207, 10.092], [9.135, 2.556, 11.012], [0.014, 1.671, 10.666], [4.172, 0.146, 9.026], [2.238, 7.215, 11.389], [1.804, 0.16, 14.946], [9.236, 4.464, 9.167], [8.184, 4.76, 11.742], [10.29, 9.15, 11.764], [7.96, 9.428, 8.264], [1.324, 2.559, 10.983], [0.376, 2.015, 13.718], [6.523, 4.466, 5.772], [3.907, 4.44, 5.635], [3.986, 0.092, 5.881], [7.88, 9.044, 9.815], [1.427, 7.761, 5.806], [8.323, 10.082, 6.837], [4.86, 5.178, 12.884], [2.933, 2.458, 14.758], [5.176, 6.732, 5.873], [1.083, 5.178, 8.459], [6.45, 5.825, 7.991], [5.37, 0.556, 8.02], [7.459, 1.739, 19.886], [3.914, 0.604, 18.096], [7.512, 4.272, 22.123], [4.025, 8.578, 18.356], [5.766, 9.677, 18.53], [9.375, 5.592, 20.103], [7.512, 8.053, 23.502], [0.517, 6.806, 21.92], [4.012, 4.278, 22.132], [5.763, 5.388, 22.406], [4.01, 8.056, 23.508], [9.231, 9.503, 16.148], [5.762, 0.144, 22.415], [0.512, 4.277, 22.132], [9.262, 1.507, 23.895], [9.474, 5.358, 16.469], [2.261, 1.512, 23.902], [4.012, 2.808, 23.526], [5.762, 1.509, 23.892], [0.524, 6.956, 19.865], [7.542, 7.077, 19.77], [0.485, 3.498, 18.264], [2.262, 9.204, 23.939], [2.262, 3.956, 23.945], [3.942, 3.318, 18.168], [0.634, 0.493, 18.323], [9.258, 3.952, 23.944], [0.515, 9.531, 22.122], [4.004, 1.558, 21.939], [2.089, 8.262, 19.913], [2.261, 6.761, 23.886], [9.04, 2.922, 19.64], [7.511, 1.554, 21.937], [9.279, 0.501, 20.317], [2.233, 2.949, 19.988], [5.682, 5.689, 20.269], [7.371, 8.339, 18.079], [5.595, 4.599, 18.463], [7.412, 5.641, 18.398], [4.0, 6.807, 21.922], [0.365, 9.248, 15.148], [0.514, 8.054, 23.507], [5.764, 9.2, 23.934], [2.262, 0.15, 22.42], [7.512, 9.527, 22.116], [5.836, 8.203, 20.064], [5.836, 7.245, 14.645], [4.01, 9.531, 22.122], [2.349, 9.761, 18.563], [0.512, 2.807, 23.527], [3.978, 1.885, 19.749], [9.263, 6.757, 23.874], [0.445, 1.915, 19.755], [9.262, 5.388, 22.406], [2.262, 5.394, 22.411], [4.024, 7.166, 19.851], [5.628, 0.453, 20.255], [5.765, 3.954, 23.945], [3.218, 7.099, 15.06], [2.371, 0.448, 20.273], [5.76, 6.76, 23.873], [0.514, 1.559, 21.94], [7.512, 2.805, 23.523], [2.26, 5.642, 20.292], [5.821, 9.821, 16.514], [9.261, 9.197, 23.932], [7.582, 3.971, 14.542], [9.12, 4.443, 18.196], [9.264, 0.144, 22.415], [1.597, 8.722, 16.912], [7.51, 6.8, 21.918], [2.266, 4.489, 18.5], [4.447, 9.769, 14.183], [8.477, 6.871, 14.515], [6.908, 6.152, 13.087], [7.256, 8.325, 15.872], [9.394, 8.133, 19.707], [3.234, 8.042, 12.303], [4.387, 8.115, 13.772], [0.798, 7.886, 11.666], [2.007, 6.824, 16.343], [10.355, 5.013, 13.942], [1.065, 6.262, 18.092], [3.931, 4.41, 14.988], [4.332, 0.742, 15.744], [4.0, 5.88, 18.324], [3.75, 3.267, 11.621], [2.541, 5.617, 11.685], [5.861, 2.992, 19.744], [9.207, 9.838, 18.361], [9.301, 3.376, 13.303], [2.372, 4.981, 16.388], [0.475, 7.156, 15.249]]}, "structure_after_r2SCAN": {"cell_angstrom": [10.5, 10.5, 29.0], "elements": "O O Si Si Si Si O Si O O O Si O O O O O O O O Si Si Si Si O O O O O O O Si O O O O O O Si O Si O O O Si Si Si Si O O Si Si Si O O O Si O O O O O O Si Si Si O O O O O O Hf O O O Hf O Hf O O Hf Hf O Hf O O O O Hf O Hf Hf O O O O O O O O O O O O O O O O Hf O O Hf Hf O Hf O O O O Hf Hf Hf O Hf Hf Hf Hf O O O O O O Hf O O O O Hf Hf O O Hf O O Tb Tb O O Ti O Ti O O Tb Tb O O O O Tb Tb O O", "tags": "010000111110011101010010010000100010011011011011111011111011000100110000112111222221222122211122112221212111111212222112121212211211222112112121111111111111111111111", "positions_angstrom": [[1.488, 1.186, 6.854], [3.555, 1.34, 9.94], [5.208, 3.607, 6.198], [2.001, 6.512, 8.419], [0.108, 1.765, 7.549], [2.524, 10.424, 6.628], [7.371, 0.988, 18.216], [6.712, 3.948, 15.77], [7.635, 3.702, 17.103], [2.67, 1.266, 12.551], [5.625, 2.829, 15.335], [10.142, 4.735, 7.849], [2.964, 9.984, 8.147], [9.3, 8.826, 10.59], [4.604, 9.47, 10.063], [5.664, 5.144, 16.253], [0.076, 7.246, 5.055], [10.028, 9.507, 13.282], [6.92, 10.474, 6.067], [7.029, 10.161, 10.715], [5.449, 0.636, 6.401], [6.545, 5.991, 6.34], [3.994, 4.965, 11.5], [3.738, 6.014, 6.063], [5.057, 3.62, 7.815], [6.797, 3.789, 9.708], [7.717, 6.801, 5.584], [5.443, 2.107, 5.721], [2.614, 6.814, 5.231], [1.752, 9.341, 5.697], [2.354, 7.291, 9.755], [5.653, 4.68, 8.878], [9.348, 0.839, 7.039], [1.266, 7.563, 7.423], [6.855, 7.875, 10.018], [9.539, 5.99, 7.028], [3.376, 6.123, 7.648], [5.849, 8.269, 12.302], [8.277, 3.994, 10.337], [9.103, 8.836, 6.17], [5.894, 8.948, 10.861], [0.016, 1.56, 9.093], [10.342, 3.314, 7.068], [0.242, 0.322, 11.263], [1.86, 1.813, 13.894], [9.23, 7.217, 5.984], [2.88, 2.115, 11.195], [9.756, 6.417, 14.86], [4.703, 5.304, 10.049], [9.167, 2.666, 11.024], [0.056, 1.797, 10.66], [4.172, 0.146, 9.026], [2.255, 7.292, 11.374], [1.842, 0.531, 14.926], [9.206, 4.495, 9.137], [8.173, 4.9, 11.661], [10.369, 9.296, 11.729], [7.96, 9.428, 8.264], [1.384, 2.695, 10.865], [0.358, 2.256, 13.587], [6.523, 4.466, 5.772], [3.907, 4.44, 5.635], [3.986, 0.092, 5.881], [7.934, 9.107, 9.82], [1.427, 7.761, 5.806], [8.323, 10.082, 6.837], [4.86, 5.366, 12.817], [2.888, 2.863, 14.599], [5.176, 6.732, 5.873], [1.083, 5.178, 8.459], [6.45, 5.825, 7.991], [5.37, 0.556, 8.02], [7.425, 2.227, 19.73], [3.886, 1.08, 17.922], [7.467, 4.789, 21.969], [3.995, 9.066, 18.206], [5.745, 10.151, 18.386], [9.325, 6.087, 19.958], [7.468, 8.57, 23.348], [0.472, 7.323, 21.766], [3.967, 4.794, 21.978], [5.718, 5.905, 22.252], [3.966, 8.572, 23.353], [9.21, 9.948, 15.977], [5.718, 0.661, 22.26], [0.468, 4.793, 21.978], [9.217, 2.024, 23.74], [9.446, 5.76, 16.294], [2.216, 2.028, 23.748], [3.967, 3.324, 23.372], [5.718, 2.026, 23.738], [0.47, 7.451, 19.726], [7.502, 7.542, 19.608], [0.438, 3.924, 18.13], [2.218, 9.721, 23.784], [2.217, 4.473, 23.791], [3.879, 3.796, 18.056], [0.61, 0.972, 18.166], [9.214, 4.469, 23.79], [0.47, 10.047, 21.968], [3.96, 2.075, 21.785], [2.031, 8.749, 19.735], [2.216, 7.278, 23.731], [8.994, 3.422, 19.518], [7.466, 2.071, 21.783], [9.24, 1.0, 20.158], [2.182, 3.417, 19.878], [5.613, 6.195, 20.111], [7.341, 8.781, 17.912], [5.518, 5.086, 18.349], [7.364, 6.073, 18.259], [3.955, 7.323, 21.767], [0.377, 9.616, 15.086], [0.469, 8.571, 23.352], [5.72, 9.717, 23.78], [2.218, 0.667, 22.265], [7.468, 10.044, 21.961], [5.806, 8.688, 19.904], [5.812, 7.446, 14.639], [3.966, 10.048, 21.968], [2.316, 10.249, 18.402], [0.467, 3.324, 23.372], [3.938, 2.354, 19.597], [9.219, 7.274, 23.72], [0.39, 2.386, 19.608], [9.217, 5.904, 22.252], [2.217, 5.911, 22.256], [3.969, 7.66, 19.691], [5.589, 0.946, 20.098], [5.72, 4.47, 23.79], [3.213, 7.334, 14.983], [2.351, 0.919, 20.11], [5.716, 7.276, 23.718], [0.469, 2.076, 21.785], [7.467, 3.322, 23.368], [2.216, 6.143, 20.149], [5.829, 10.282, 16.374], [9.216, 9.714, 23.778], [7.52, 4.411, 14.434], [9.094, 4.909, 18.054], [9.219, 0.661, 22.261], [1.531, 9.095, 16.824], [7.466, 7.317, 21.764], [2.19, 4.927, 18.411], [4.47, 9.984, 14.107], [8.488, 7.29, 14.347], [6.934, 6.338, 13.039], [7.222, 8.754, 15.703], [9.339, 8.616, 19.564], [3.305, 8.121, 12.219], [4.41, 8.313, 13.731], [0.842, 8.004, 11.688], [1.975, 7.176, 16.275], [10.305, 5.389, 13.774], [0.947, 6.661, 17.968], [3.89, 4.815, 14.922], [4.302, 1.112, 15.568], [3.911, 6.372, 18.156], [3.819, 3.371, 11.522], [2.533, 5.689, 11.68], [5.828, 3.477, 19.585], [9.177, 10.307, 18.194], [9.277, 3.669, 13.272], [2.255, 5.344, 16.301], [0.485, 7.526, 15.127]]}, "notes_on_the_results": {"known_limit": "Where our DFT code holds a lanthanide's 4f shell in the core, it uses pslibrary's PAW files with an added f projector. That projector was set by agreement with VASP, so a repeat in VASP isn't wholly independent. "}, "run_times": ["melt and quench of 2 cells with the learned potential PET-MAD, 64 runs (165 atoms): 2,053 to 5,616 s each on 4 vCPUs (AMD EPYC, Intel Xeon).", "r²SCAN relaxation in our DFT code, 128 runs (165 atoms): 130 to 933 s each on 16 vCPUs (AMD EPYC, Intel Xeon).", "HSE06 single point in our DFT code, 4 runs (165 atoms): 661 to 766 s each on 16 vCPUs (AMD EPYC)."]}